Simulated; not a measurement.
{"formula": "LaPt", "space_group": "Cmcm", "property": "relaxed structure and ground state", "method": {"name": "BLYP", "program": "dft", "in_general": "The crystal is relaxed with density functional theory in a plane-wave PAW code, using BLYP, a GGA functional, with spin. DFT starts from a learned potential's guess (PET-MAD or PET-OMat) where that lies near the starting structure, and from the starting structure too where the guess goes far. A few collinear magnetic orders are tried wherever a moment survives, and the relaxation keeps the starting symmetry unless such an order lowers it. All this is at 0 K, for perfectly ordered crystals, without zero-point energy, spin–orbit coupling, a Hubbard U or long-range dispersion forces."}, "values": {"volume_Å3_per_atom": 27.27, "density_g_per_cm3": 10.17, "formation_energy_eV_per_atom": -1.395, "band_gap_eV": 0.0, "magnetic_order": "none"}, "structure": {"cell": {"a": 4.081, "b": 11.653, "c": 4.587}, "sites": [["La", "4c", 0, 0.1352, 0.25], ["Pt", "4c", 0, 0.4014, 0.25]], "relaxed_in": "BLYP", "starting_structure": "a calculated one from the Materials Project", "before_relaxation": {"space_group": "Cmcm", "cell": {"a": 3.985, "b": 11.166, "c": 4.546}, "sites": [["La", "4c", 0, 0.1356, 0.25], ["Pt", "4c", 0, 0.4088, 0.25]]}}, "notes_on_the_results": {"notes": ["Relaxed LaPt: space group Cmcm, 4 atoms in the primitive cell, 27.27 Å³ per atom, 10.17 g/cm³", "Neighbours: La has 7 Pt (5 at 3.10 and 2 at 3.40 Å) and 2 La at 3.90 Å. Pt has 7 La (5 at 3.10 and 2 at 3.40 Å) and 2 Pt at 3.25 Å.", "Formation energy: −1.395 eV per atom, from double hcp La (space group P6_3/mmc) and fcc Pt (space group Fm-3m).", "Magnetism: no moments. No lower state came from starting with parallel or opposed spins.", "Band gap (BLYP): none, so it is a metal. The density of states at the Fermi level, averaged over about 0.1 eV, is 0.89 per eV per atom."]}, "run_times": {"this_calculation": ["BLYP single point, 17 runs: from 4 s (4 atoms, 270 k-points, light settings) to 14 s (8 atoms, 192 k-points, spin-polarised, light settings) on 4 vCPUs (AMD EPYC), summing to 2.0 min.", "BLYP relaxation (4 atoms, 420 k-points, 11 steps): 15 s on 4 vCPUs (AMD EPYC).", "BLYP relaxation (4 atoms, 1,920 k-points, 7 steps): 14 s on 16 vCPUs (AMD EPYC).", "BLYP single point with band energies (4 atoms, 420 k-points, bands at 318 k-points): 8 s on 4 vCPUs (AMD EPYC).", "Together these used 13 vCPU-minutes."]}}